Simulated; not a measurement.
{"formula": "CsPu2Cl6", "space_group": "C2/m", "property": "relaxed structure and formation energy", "method": {"name": "r²SCAN+U (U = 1 eV on Pu)", "program": "dft", "known_error": "On 18 oxides and halides of Np and Pu in our tests, each left out of the fit of its elements' energies, it missed measured formation enthalpies by 0.04 eV per atom on average, but, partly against estimated enthalpies, it put some halides 0.05 to 0.27 too low."}, "notes": ["A learned potential took the relaxation's first steps, and DFT finished it. No distortion of lower symmetry was looked for, except any that an order of spins or orbitals brings, so the crystal may be unstable against one.", "The values with spin–orbit coupling rest on a further run, with no atom moved and the spins started along c. All the others leave it out.", "The hull is built from a list of measured and predicted phases of these elements, in the same method. Most of those were relaxed by a learned potential and then loosely by DFT, which in a few left the potential's cell as it was.", "The energies of the metals with a U, and of O₂, F₂ and Cl₂, each have a shift that is fitted to measured formation enthalpies.", "The density takes Pu's mass number as 244.", "A label such as Cl1 counts that element's sites, in the structure's order.", "The formation energy is relative to bcc Cs, Pu's fitted energy and Cl₂'s fitted energy.", "In our tests, r²SCAN+U put plutonium's dihalides, Pu₂Cl₅ and Pu₂Br₅ 40 to 110 meV per atom below mixtures of the metal and the trihalide. That is doubtful, since a study of the phase diagram of Pu and PuCl₃ found no lower chloride (Los Alamos report LADC-5728).", "The moments on plutonium are the spins alone, without the orbital moment, which opposes the spin and is usually as large or larger. The real moments on plutonium, and their order, may be quite different, or they may vanish. With five 5f electrons plutonium's real moment is about 1 μB at most, and with six it is zero, so a larger spin here doesn't mean a larger real moment.", "Plutonium has no stable isotope, so this crystal is radioactive.", "Its two gaps alone don't show whether spin–orbit coupling has inverted the bands.", "The formation energy isn't corrected for spin–orbit coupling.", "In our tests on NpO₂ and PuO₂, the gap in r²SCAN+U was 0.9 to 1.4 eV too narrow (against the measured gaps in McCleskey et al., J. Appl. Phys. 113, 013515, 2013).", "r²SCAN+U can choose the wrong magnetic order, or give one to a crystal that really has none."], "caution": "Some of these results are doubtful; see the notes after them.", "structure": {"cell": {"a": 7.537, "b": 12.594, "c": 7.417, "beta": 90.04}, "sites": [["Cs", "2a", 0, 0, 0], ["Pu", "4h", 0, 0.3319, 0.5], ["Cl", "4i", 0.3575, 0, 0.3012], ["Cl", "8j", 0.1979, 0.192, 0.7177]], "relaxed_in": "r²SCAN+U (U = 1 eV on Pu)", "before_relaxation": {"source": "a calculated one from the Alexandria database", "space_group": "P-31m", "cell": {"a": 7.318, "c": 7.611}, "sites": [["Cs", "1a", 0, 0, 0], ["Pu", "2d", "1/3", "2/3", 0.5], ["Cl", "6k", 0.3795, 0, 0.2917]]}}, "values": {"formation_energy_eV_per_atom": -2.398, "energy_above_hull_meV_per_atom": 16, "band_gap_eV": 0.17, "gap_is_direct": true, "least_direct_gap_eV": 0.17, "density_g_per_cm3": 3.93, "volume_Å3_per_atom": 39.11, "magnetic_order": "ferromagnetic", "kind_of_order_is_decided_in_this_method": false, "net_moment_μB_per_formula_unit": 11.0, "band_gap_with_spin_orbit_eV": 0.26, "dimensions_of_bonding": 3, "is_polar": false, "nearest_neighbours_Å": {"Pu–Cl": 2.79, "Cs–Cl": 3.5}, "neighbours": {"Cs": "6 Cl (2 at 3.50 and 4 at 3.53 Å) [CsCl₆ octahedron, angles 86 to 94°]", "Pu": "6 Cl (2 at 2.79, 2 at 2.81 and 2 at 2.82 Å) [PuCl₆ octahedron, angles 80 to 103°]", "Cl1": "2 Pu at 2.79 Å (99° apart) and 1 Cs at 3.50 Å", "Cl2": "2 Pu at 2.81 and 2.82 Å (100° apart) and 1 Cs at 3.53 Å"}, "lowest_mixture_of_other_formulas": [{"formula": "Pu2Cl5", "space_group": "C2/c", "share_of_atoms": 0.518, "formation_energy_eV_per_atom": -2.451, "structure_is_from": "OQMD"}, {"formula": "Cs3PuCl6", "space_group": "C2/c", "share_of_atoms": 0.247, "formation_energy_eV_per_atom": -2.399, "structure_is_by_analogy": true}, {"formula": "Cs3Pu4Cl12", "space_group": "Im-3", "share_of_atoms": 0.235, "formation_energy_eV_per_atom": -2.348, "structure_is_from": "Alexandria"}], "energy_above_that_mixture_meV_per_atom": 16}, "notes_on_the_results": {"notes": ["The crystal's relaxation began in space group P-31m with 9 atoms in the primitive cell, and didn't keep that symmetry.", "Through its 6 Cl, Pu shares edges with 3 Pu. That count leaves out Cs.", "No other structure of this formula was found to lie lower.", "The magnetic order is undecided, since the lowest states are too close to rank with confidence.", "Occupations of the f shells' natural orbitals, out of 1 for each spin, with U = 1 eV on Pu: Pu, majority 1.00 × 2, 0.99 × 3, 0.51, 0.04 and minority 0.03, 0.02 × 2, 0.01 × 3, 0.00. These 5f orbitals are found without spin–orbit coupling, which would mix them, so the real states are combinations of them.", "The electrons with a U may settle in several states, and this is the lowest that a search found in this cell. The orbitals with a U have less symmetry than the starting structure, and the atoms were free to follow. An order of f orbitals can distort a crystal far more here than it really does.", "The band gap is direct, at the zone-boundary point k = (0, 1, 0.5). Both edges of the gap belong to the majority spin. The conduction bands are as low at the zone-boundary point k = (0, 1, 0), to within 0.01 eV. Here k is in the reciprocal axes of the conventional cell."]}, "run_times": {"relaxation_and_ground_state": ["The learned potential PET-OMat, first guess at the structure, which DFT may not use (9 atoms): 9 s on 4 vCPUs (Intel Xeon).", "r²SCAN+U single point, 14 runs (9 atoms, spin-polarised): from 27 s (16 k-points, light settings) to 13 min (48 k-points) on 4 vCPUs, summing to 56 min.", "r²SCAN+U single point, 10 runs (18 atoms, spin-polarised, light settings): from 32 s to 7.5 min (both of those: 32 k-points) on 16 vCPUs, summing to 17 min.", "r²SCAN+U search for the lowest filling of the orbitals, 3 runs (9 atoms, spin-polarised, light settings): from 56 s to 7.0 min (both of those: 8 k-points) on 4 vCPUs (Intel Xeon), summing to 13 min.", "r²SCAN+U relaxation, 5 runs (9 atoms, spin-polarised): from 7.9 min (60 k-points, 3 steps) to 57 min (60 k-points, 22 steps) on 4 vCPUs, summing to 2.1 h.", "r²SCAN+U relaxation (18 atoms, 60 k-points, spin-polarised, 2 steps): 4.2 min on 16 vCPUs (Intel Xeon).", "r²SCAN+U single point with band energies, 3 runs (9 atoms, spin-polarised): from 2.1 min (32 k-points, bands at 17 k-points) to 11 min (120 k-points, bands at 21 k-points) on 4 vCPUs, summing to 22 min.", "r²SCAN+U+SOC single point with band energies, 2 runs (9 atoms, 32 k-points): 9.8 min (bands at 17 k-points) and 17 min (with a search for the band edges over many further k-points) on 16 vCPUs (AMD EPYC).", "Together these used 27 vCPU-hours."]}}